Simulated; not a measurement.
{"formula": "YF3", "space_group": "P-3c1", "property": "point defect", "of": {"defect": "Zr on Y's site"}, "method": {"name": "r²SCAN supercell at one k-point, searched from several starting structures in PBEsol, corrected for its size, and set against HSE06's band edges", "program": "VASP 6.6.1, with our DFT code for the band edges and the permittivity, and pydefect 0.10.1 for the correction", "known_error": "Twenty donors' levels were 0.15 eV from measured ones on average, but the seven deeper than 0.1 eV were 0.4 off and the worst 1.4; formation energies were 0.5 eV off for Schottky and Frenkel pairs, nearly all in halides, and a like calculation of neutral oxygen vacancies was 0.8 eV off."}, "notes": ["Charges from +1 to −3 were calculated, in a supercell of 72 atoms whose images lie 9.7 Å apart. There, at one mean-value k-point, away from Γ, VASP relaxed 24 defect structures with PBEsol, and then, with r²SCAN, the best at each charge that the defect held. A relaxation stops, often at its first step in the second functional, once it is predicted to gain under 4 meV more in the first or 8 meV in the second, and that gain is counted. One that runs out of steps may have up to 50 meV left. The size correction (after Kumagai and Oba) uses a static permittivity of 12.5 to 14.4 by axis.", "The remaining notes are on the crystal's structure and ground state.", "A real form can lie above another if it is made at high pressure or temperature. DFT can also misrank two forms, as r²SCAN puts rutile above anatase, and hcp Co above bcc.", "The gap of a halide in r²SCAN is typically 25 to 35% too narrow, by our tests."], "caution": "Some of these results are doubtful; see the notes after them.", "structure": {"cell": {"a": 6.765, "c": 6.95}, "sites": [["Y", "6f", 0.3458, 0, 0.25], ["F", "2a", 0, 0, 0.25], ["F", "4d", "1/3", "2/3", 0.1822], ["F", "12g", 0.0675, 0.3742, 0.9211]], "relaxed_in": "r²SCAN", "starting_structure": "a calculated one from the Materials Project"}, "values": {"host_band_gap_eV": 10.02, "stable_charges": [1, 0, -1, -2, -3], "transition_levels": [{"charges": "+1/0", "above_valence_band_eV": 7.18, "below_conduction_band_eV": 2.84}, {"charges": "0/-1", "above_valence_band_eV": 8.47, "below_conduction_band_eV": 1.55}, {"charges": "-1/-2", "above_valence_band_eV": 8.77, "below_conduction_band_eV": 1.25}, {"charges": "-2/-3", "above_valence_band_eV": 8.85, "below_conduction_band_eV": 1.17}], "formation_energy_with_fermi_level_at_valence_band_top_eV": {"+1": -6.05, "0": 1.12, "-1": 9.59, "-2": 18.36, "-3": 27.21}, "formation_energy_with_fermi_level_in_mid_gap_eV": -1.04, "growth_for_these_energies": {"favours_the_defect": "most", "chemical_potentials_from_elements_at_0_K_eV": {"Zr": 0.0, "Y": -2.64}, "in_equilibrium_with": ["elemental Zr", "solid YZr₃F₁₅ from the Materials Project"]}, "unpaired_electrons": {"+1": 0, "0": 1, "-1": 2, "-2": 1, "-3": 0}, "capture_of_a_carrier": {"charge_before": 0, "captures": "hole", "zero_phonon_line_eV": 7.18, "relaxation_energy_eV": 1.91, "mean_phonon_energy_meV": 43, "huang_rhys_factor": 43.9, "classical_barrier_to_nonradiative_capture_eV": 3.64, "emission_peak_if_radiative_eV": 5.27, "emission_width_at_300_K_eV": 0.82}}, "ground_state": {"method": "r²SCAN", "program": "our DFT code", "energy_above_hull_meV_per_atom": 27, "magnetic_order": "none"}, "notes_on_the_results": {"notes": ["Aligned by the mean electrostatic potential, HSE06's valence-band top lies 1.08 eV below r²SCAN's, and its conduction-band bottom 0.48 eV above r²SCAN's, whose gap is 8.46 eV with the supercell's settings. Unless it is said below, a deep level stays put while those edges move, so its depth changes by that edge's shift.", "At a charge of +1, it has 9 F at 2.15 to 2.23 Å, where Y had 9 F at 2.26 to 2.47 Å. At a charge of 0, with one unpaired electron and 94% of the atoms' spin on one Zr, it has 9 F at 2.19 to 2.63 Å, where Y had 9 F at 2.26 to 2.47 Å (of which 1 F is now 3.06 Å away), and lies 0.3 Å off the site. At a charge of −1, with two unpaired electrons and 91% of the atoms' spin on one Zr, it has 8 F at 2.31 to 2.54 Å, where Y had 9 F at 2.26 to 2.47 Å (of which 2 F are now 3.05 Å away), and lies 0.3 Å off the site. At a charge of −2, with one unpaired electron and 89% of the atoms' spin on one Zr, it has 6 F at 2.12 to 2.34 Å, where Y had 9 F at 2.26 to 2.47 Å (of which 4 F are now 2.91 to 3.96 Å away), and lies 0.7 Å off the site, and one F atom has moved 2.1 Å off its site. At a charge of −3, it has 6 F at 2.10 to 2.48 Å, where Y had 9 F at 2.26 to 2.47 Å (of which 4 F are now 3.03 to 3.89 Å away), and lies 0.8 Å off the site, and one F atom has moved 2.1 Å off its site.", "At a charge of 0 the defect can capture a hole from the valence-band top, which frees 7.18 eV. The atoms then move, by 6.5 amu^½ Å in mass-weighted distance, and give 1.91 eV to phonons, so the emission peaks at 5.27 eV. Of that relaxation, 0.69 eV is the correction for the cell's size, mostly for the ions' polarisation beyond it. The motion and its forces are only those within the cell. By the forces that set off that motion, the phonons' mean energy is 43 meV, and so the Huang–Rhys factor is 44. That makes the band 0.68 eV wide at half its height in the cold, and 0.82 eV at 300 K. The two states' parabolas cross 3.6 eV up, which is the classical barrier to capture without light. Any error in HSE06's gap passes into these energies. Stiff modes rule the phonons' mean energy, so the Huang–Rhys factor is a lower bound. The hole is taken from its band's edge, though by this method it first traps itself in this crystal, by 1.73 eV, which would lower the zero-phonon line by as much. In our tests in GaN, this method's emission peaks were 0.15 to 0.9 eV too low.", "At a charge of −3 at least one starting structure didn't settle, or rearranged the whole cell, and is left out. Where Zr has a partly filled d or f shell, its levels are less sure, since r²SCAN misplaces such a shell.", "F₂ is taken as no richer than at 1000 K and 1 bar, and all else is at 0 K. With the Fermi level less than 6.05 eV above the valence-band top, or less than 0.95 eV below the conduction-band bottom, its energy is below zero, so it would form until it had pushed the Fermi level back.", "By this method, the last electron at a charge of −2 and −3 is bound hardly more deeply, if at all, than one that traps itself in the perfect crystal, which gains 1.18 eV with its self-interaction avoided. So it may belong or pass to the host, and those charges may not be stable. The charge −2 is stable by only 0.04 eV, which is within this method's error, so it may not be stable at all. Each charge's spin was chosen at a k-point that splits degenerate levels, and in PBEsol unless another came close there, so a higher one may be the true one. Only the nearest neighbours are listed, so longer bonds may be left out. HSE06 often makes so wide a gap too narrow, by a few tenths of an eV or, in the widest, by over 2 eV, so levels may lie further from one edge or both than is given, and one just inside the true gap may be missed. The edges' error also passes into the formation energies of charged states, and of those with a shallow or localised carrier.", "The remaining notes are on the crystal's structure and ground state.", "The crystal lies 27 meV per atom above another structure of this formula, a measured one (COD 4124705) in space group Pnma."]}, "run_times": {"this_property": ["Our DFT code, r²SCAN single point (24 atoms, 48 k-points): 8 s on 4 vCPUs (Intel Xeon 6975P-C).", "Our DFT code, HSE06 single point (24 atoms, 18 k-points): 24 s on 16 vCPUs (AMD EPYC).", "Our DFT code, r²SCAN single point with band energies (24 atoms, 5×5×5 k-mesh, bands at 4 k-points): 8 s on 4 vCPUs (AMD EPYC 9R45).", "Our DFT code, r²SCAN DFPT Γ-point phonons, permittivity and Born charges with their ground state (24 atoms, 48 k-points, further k-points of its own for the field's response): 49 s on 16 vCPUs (AMD EPYC).", "pydefect, finite-size charge corrections, 28 runs: 2 to 4 s each on 4 vCPUs (AMD EPYC), summing to 72 s.", "Its runs, timed or not, include those on the perfect crystal, and any on an element, but not those behind its hull of competing phases."]}}